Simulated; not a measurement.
{"formula": "Sr5Bi3N", "space_group": "I4/mcm", "property": "effective masses", "method": {"name": "r²SCAN+rVV10 without spin–orbit coupling or phonons, as the bare bands' conductivity masses, averaged over each edge's carriers at 300 K", "program": "The DFT code and BoltzTraP2 26.3.1", "known_error": "Without spin–orbit coupling, masses in compounds of Tl, Pb, Bi, Po or At can be far off, and in our tests on two lead chalcogenides were about four times the measured ones or more."}, "notes": ["A carrier's mass is the harmonic mean over directions.", "The distance to the next band is the least at one k-point, among the states within 0.1 eV of the edge.", "Spin–orbit coupling on its heavy atoms can change the masses markedly.", "Spin–orbit coupling splits a degenerate valence top, and can make the holes' density-of-states mass lighter.", "Coordinates of k are in the reciprocal axes of the conventional cell."], "caution": "Some of these results are doubtful; see the notes after them.", "structure": {"cell": {"a": 8.585, "c": 16.332}, "sites": [["Sr", "4c", 0, 0, 0], ["Sr", "16l", 0.1518, 0.6518, 0.1611], ["Bi", "4a", 0, 0, 0.25], ["Bi", "8h", 0.3727, 0.8727, 0], ["N", "4b", 0, 0.5, 0.25]], "relaxed_in": "r²SCAN+rVV10", "starting_structure": "a calculated one from the Alexandria database"}, "values": {"electron_mass_mₑ": 0.61, "electron_masses_by_direction_mₑ": {"in the ab plane": 0.45, "along c": 2.3}, "electron_density_of_states_mass_mₑ": 3.4, "effective_density_of_conduction_states_at_300_K_per_cm3": 1.5e+20, "conduction_bottom_at": "near k = (0.42, 0, 0)", "distance_to_the_next_conduction_band_eV": 0.0, "hole_mass_mₑ": 2.9, "hole_masses_by_direction_mₑ": {"in the ab plane": 2.5, "along c": 4.0}, "hole_density_of_states_mass_mₑ": 4.3, "effective_density_of_valence_states_at_300_K_per_cm3": 2.3e+20, "valence_top_at": "Γ", "distance_to_the_next_valence_band_eV": 0.0}, "ground_state": {"method": "r²SCAN+rVV10", "program": "dft", "energy_above_hull_meV_per_atom": 42, "magnetic_order": "none"}, "notes_on_the_results": {"notes": ["Two bands meet at the valence top, to within 5 meV.", "HSE06 puts the conduction bottom near k = (0.25, 0.25, 0), so the electrons' masses may differ from these.", "HSE06 puts the valence top near k = (0.25, 0.25, 0), so the holes' masses may differ from these.", "With spin–orbit coupling the valence top is at the zone-boundary point k = (0.5, 0.5, 0), so the holes' masses may differ from these.", "The remaining notes are on the crystal's structure and ground state.", "Spin–orbit coupling narrows the gap in r²SCAN+rVV10 little, if at all. In our tests on such compounds of Pb, Bi or Po, that gap was typically 20 to 30% narrower than HSE06's, which may itself be too wide."]}, "run_times": {"this_property": ["r²SCAN+rVV10 single point with band energies, 6 runs (18 atoms, 36 k-points): from 9 s (bands at 18 k-points) to 59 s (bands at 320 k-points) on 16 vCPUs (AMD EPYC), summing to 3.5 min.", "BoltzTraP2, band interpolation and Boltzmann transport (18 atoms, 11 bands, 619 irreducible k-points): 11 s on 4 vCPUs (Intel Xeon).", "Together these used 57 vCPU-minutes."]}}